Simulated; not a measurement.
{"formula": "C9H6O", "space_group": "P2_12_12_1", "property": "electric field gradients and quadrupole couplings", "method": {"name": "r²SCAN+rVV10", "program": "dft", "known_error": "In our tests on 74 crystals, 83 quadrupole couplings of various elements lay typically 10% from the measured ones, and within 25% four times in five, though small ones can be far off."}, "notes": ["The gradients are for atoms at rest. Vzz is the tensor's principal value of largest size. A coupling is the size of eQVzz/h, for the isotope's tabulated quadrupole moment Q (Stone, IAEA, INDC(NDS)-0833, 2021). A site's number counts its element's sites in the structure's order.", "Our tests had no ²H. Where water or a CH₃, NH₃ or NH₄ group turns, a measured coupling is an average, and can be far smaller.", "The remaining notes are on the crystal's structure and ground state.", "In a crystal of molecules, the gap in r²SCAN+rVV10 was typically 35 to 45% narrower than by G₀W₀ in our tests."], "structure": {"cell": {"a": 6.815, "b": 8.775, "c": 10.674}, "sites": [["C", "4a", 0.1017, 0.2212, 0.2988], ["C", "4a", 0.109, 0.0963, 0.5047], ["C", "4a", 0.1124, 0.2313, 0.4352], ["C", "4a", 0.1175, 0.1008, 0.6339], ["C", "4a", 0.1245, 0.3718, 0.4965], ["C", "4a", 0.128, 0.2417, 0.696], ["C", "4a", 0.1324, 0.3774, 0.6257], ["C", "4a", 0.133, 0.2478, 0.8288], ["C", "4a", 0.135, 0.2548, 0.9418], ["H", "4a", 0.0798, 0.1041, 0.2619], ["H", "4a", 0.0992, -0.0121, 0.4562], ["H", "4a", 0.1136, -0.0036, 0.6876], ["H", "4a", 0.1287, 0.4758, 0.4417], ["H", "4a", 0.135, 0.2667, 0.0421], ["H", "4a", 0.146, 0.4857, 0.6735], ["O", "4a", 0.1142, 0.3295, 0.2275]], "relaxed_in": "r²SCAN+rVV10", "starting_structure": "a measured one from the Crystallography Open Database"}, "values": {"sites": {"C1": {"Vzz_1e21_V_per_m2": 5.14, "asymmetry": 0.19}, "C2": {"Vzz_1e21_V_per_m2": 3.64, "asymmetry": 0.06}, "C3": {"Vzz_1e21_V_per_m2": 2.5, "asymmetry": 0.29}, "C4": {"Vzz_1e21_V_per_m2": 2.72, "asymmetry": 0.24}, "C5": {"Vzz_1e21_V_per_m2": 3.62, "asymmetry": 0.07}, "C6": {"Vzz_1e21_V_per_m2": 2.45, "asymmetry": 0.78}, "C7": {"Vzz_1e21_V_per_m2": 2.95, "asymmetry": 0.29}, "C8": {"Vzz_1e21_V_per_m2": -2.43, "asymmetry": 0.03}, "C9": {"Vzz_1e21_V_per_m2": -2.92, "asymmetry": 0.21}, "H1": {"Vzz_1e21_V_per_m2": 2.38, "asymmetry": 0.04, "isotope": "2H", "quadrupole_coupling_size_MHz": 0.165, "highest_NQR_line_MHz": 0.125}, "H2": {"Vzz_1e21_V_per_m2": 2.79, "asymmetry": 0.06, "isotope": "2H", "quadrupole_coupling_size_MHz": 0.193, "highest_NQR_line_MHz": 0.148}, "H3": {"Vzz_1e21_V_per_m2": 2.91, "asymmetry": 0.06, "isotope": "2H", "quadrupole_coupling_size_MHz": 0.201, "highest_NQR_line_MHz": 0.153}, "H4": {"Vzz_1e21_V_per_m2": 2.83, "asymmetry": 0.04, "isotope": "2H", "quadrupole_coupling_size_MHz": 0.195, "highest_NQR_line_MHz": 0.148}, "H5": {"Vzz_1e21_V_per_m2": 2.81, "asymmetry": 0.01, "isotope": "2H", "quadrupole_coupling_size_MHz": 0.194, "highest_NQR_line_MHz": 0.146}, "H6": {"Vzz_1e21_V_per_m2": 2.82, "asymmetry": 0.07, "isotope": "2H", "quadrupole_coupling_size_MHz": 0.195, "highest_NQR_line_MHz": 0.149}, "O": {"Vzz_1e21_V_per_m2": -17.5, "asymmetry": 0.3, "Vzz_axis": "at 89° to its shortest bond (to C)", "isotope": "17O", "quadrupole_coupling_size_MHz": 10.8, "highest_NQR_line_MHz": 3.19}}}, "ground_state": {"method": "r²SCAN+rVV10", "program": "dft", "energy_above_hull_meV_per_atom": 339, "magnetic_order": "none"}, "notes_on_the_results": {"notes": ["By Löwdin's projections, O's p orbital along the axis of Vzz holds 1.84 electrons, and the two across it 1.44 each on average. These counts move charge from anions to cations, so they compare only between sites with like neighbours, and to about 0.03 electron. In our tests such counts followed large changes of a gradient, but not always those of about 10%.", "The remaining notes are on the crystal's structure and ground state.", "Its volume ends 6% smaller than in the measured structure from which it began. The calculation leaves out thermal and zero-point expansion."]}, "run_times": {"this_property": ["r²SCAN+rVV10 single point with electric field gradients (64 atoms, 72 k-points): 21 s on 16 vCPUs (AMD EPYC).", "r²SCAN+rVV10 single point (64 atoms, 72 k-points): 49 s on 16 vCPUs (Intel Xeon).", "Together these used 19 vCPU-minutes."]}}